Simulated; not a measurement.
{"material": "amorphous SiO₂/largely crystalline HfO₂ with an oxide layer of 50% Pa and 50% Ta, at 3.6×10¹⁴ cations/cm²", "family": "thinner and thicker dipole layers between amorphous silica and largely crystalline hafnia", "design": {"dopant": "Ta", "codopant": "Pa", "share": 50, "cations": 4}, "added_cations_1e14_per_cm2": {"Pa": 1.81, "Ta": 1.81}, "method": "Learned potentials made this structure. NEP89 quenched the two films, and PET-MAD relaxed them, and then, with every mass set to 25 u, melted the middle of the stack at 5000 K, held it at 3200 K for 4.5 ps, cooled it to 1400 K in 9 ps and then to 100 K, and relaxed it. r²SCAN at 500 eV (PAW, Γ point, dipole correction) then relaxed it for up to 12 steps, towards 0.12 eV/Å. Atoms tagged 0 stayed where the potentials put them, and those tagged 2 moved as one body. The undoped stacks' and crystalline oxides' values were calculated beforehand in the DFT code, with the same PAW files. A threshold shift is the vacuum step of a blank, which is the same stack with a layer of HfO₂, less this stack's. The blank's layer has as many cations as this one. What HSE06 adds to the blank is taken from a blank with eight. No cell was tested for whether bonds still join the silica to the hafnia.", "check_against_measurements": "At this dose the method failed its check. With La, Al and Y, mean shifts from the blank were 0.165 V off, where predicting no shift gives 0.166, though the three came out in the measured order. From the stack with no layer, which wasn't the check's zero, they were 0.05 V off. The measured values were interpolated or scaled from other doses, and the other elements and quantities are unchecked at this one. No measured shift was compared for Pa. Measured with Ta alone, in other stacks: about +0.1 V from a cap of unknown dose (Sato et al., VLSI Symposium 2008).", "limits": "There is no silicon channel, gate metal or fixed charge, and the layer was put at the interface by hand. The potentials have no explicit long-range electrostatics. PET-MAD's energies favour large dipoles more than r²SCAN's do, so it probably exaggerates differences between layers. The slab's free faces can set its gap. The melt's height is fixed by an assumed volume for each oxide, which the added thickness mostly repeats.", "note": "This is one small glass. Its step scatters from glass to glass by 0.6 to 1.2 V, depending on the layer, so only the mean of many is a prediction. A state's shares are as the DFT code divides it among the atoms, and another division would give other shares.", "zero_of_the_shifts": "The blank only adds HfO₂ to HfO₂, which should shift nothing, yet its vacuum step lies 0.21 ± 0.05 V from that of the stack with no layer, for an unknown cause. So the zero of these shifts is unsure by about that much, and those from the blank were mostly more negative than the measured ones.", "threshold_shift_of_all_cells_V": {"mean": -0.216, "standard_error": 0.064, "cells": 125, "mean_from_the_stack_with_no_layer": -0.003}, "r2SCAN": {"vacuum_step_hafnia_less_silica_eV": -1.808, "slab_gap_eV": 3.398, "highest_filled_state_shares": {"O": 0.95, "Si": 0.02, "Hf": 0.01, "Ta": 0.0, "Pa": 0.01}, "lowest_empty_state_shares": {"O": 0.12, "Si": 0.0, "Hf": 0.01, "Ta": 0.01, "Pa": 0.86}, "threshold_shift_V": 0.479, "largest_force_left_eV_per_angstrom": 0.402, "dopants": {"Pa": {"effective_coordination_number": 5.39, "oxygen_bond_angstrom": 2.168, "share_of_its_oxygens_on_Si": 0.42, "share_of_its_oxygens_on_Hf": 0.5}, "Ta": {"effective_coordination_number": 4.78, "oxygen_bond_angstrom": 1.93, "share_of_its_oxygens_on_Si": 0.18, "share_of_its_oxygens_on_Hf": 0.73}}, "Si_O_Si_bridges": 41, "oxygens_on_one_Si": 14, "O_O_bonds": 0}, "structure_from_the_learned_potentials": {"cell_angstrom": [10.5, 10.5, 28.0], "elements": "O Si O O Si O O O Si O O O Si Si O O Si O O Si Si Si O O O O O O O Si Si O O Si O Si Si O Si O O O O O O O Si O O Si O Si O Si O Si O O O Si O O O Si O O Si Si O O O O O O Hf O O Hf O Hf O Hf O O Hf O O O O O O Hf O O Hf Hf O O Hf O Hf O O O O O O Hf Hf Hf O Hf O Hf Hf O Hf O O O O Hf O O O Hf Hf O O Hf O O O Hf O O Hf O O O Hf O O O O O O O Ta O O O O Ta Pa O Pa O", "tags": "11101001111001111000000001101101110011010000100011111010011010010000101122212222121121212211212111112211211111222112112211221221122212111222122111111111111111", "positions_angstrom": [[0.506, 8.474, 12.372], [9.682, 9.396, 12.188], [5.975, 6.173, 8.946], [5.727, 4.44, 7.242], [8.654, 7.518, 14.468], [9.86, 3.636, 5.842], [4.069, 10.345, 7.58], [5.846, 6.113, 11.632], [3.301, 6.588, 13.862], [7.017, 3.995, 9.68], [7.223, 7.604, 15.263], [3.89, 1.062, 5.238], [5.192, 7.603, 6.026], [5.739, 1.782, 10.888], [0.996, 4.676, 9.979], [3.248, 5.739, 9.056], [1.632, 5.965, 9.184], [2.062, 2.992, 5.59], [9.553, 6.292, 6.0], [6.739, 4.906, 8.399], [4.602, 10.347, 6.035], [10.162, 10.208, 6.468], [0.714, 2.523, 7.778], [4.682, 3.587, 5.154], [3.867, 2.398, 7.496], [10.047, 0.364, 12.744], [3.386, 5.067, 13.351], [0.279, 1.008, 5.67], [8.979, 2.32, 9.192], [8.422, 8.614, 9.369], [3.622, 2.554, 5.877], [2.904, 7.479, 12.479], [2.558, 9.714, 11.016], [5.919, 7.618, 11.046], [6.201, 0.14, 6.203], [4.479, 6.776, 8.87], [1.398, 7.307, 11.761], [0.64, 1.206, 10.17], [4.22, 1.172, 8.522], [3.053, 1.331, 9.574], [7.399, 4.626, 5.266], [4.439, 8.884, 5.328], [8.222, 4.952, 7.713], [5.248, 6.187, 5.231], [5.621, 1.298, 9.316], [1.017, 6.368, 7.707], [5.783, 4.693, 5.649], [9.318, 7.638, 8.335], [0.645, 5.917, 12.191], [0.294, 4.481, 11.49], [5.164, 0.671, 11.876], [2.11, 0.726, 10.7], [4.709, 7.019, 14.529], [8.778, 4.847, 6.166], [7.339, 7.845, 10.291], [7.301, 9.563, 6.705], [8.658, 9.953, 5.927], [9.226, 4.111, 11.15], [8.672, 8.594, 13.246], [10.303, 7.266, 7.091], [4.834, 3.11, 11.092], [10.142, 0.188, 8.022], [4.367, 7.405, 7.396], [8.207, 3.13, 10.36], [7.586, 9.566, 8.308], [0.325, 8.695, 6.437], [10.347, 1.604, 8.789], [0.586, 2.57, 6.162], [1.458, 7.268, 10.146], [6.732, 8.081, 6.303], [9.268, 9.356, 10.584], [4.624, 7.869, 10.039], [8.659, 9.456, 20.832], [5.16, 6.733, 21.031], [1.66, 8.207, 22.417], [5.018, 1.02, 17.492], [3.402, 1.811, 22.841], [10.406, 0.37, 21.311], [5.153, 4.203, 20.834], [10.406, 5.619, 21.318], [10.306, 1.796, 15.564], [5.162, 8.206, 22.421], [10.374, 5.199, 19.149], [10.077, 7.989, 18.727], [6.908, 0.369, 21.318], [4.459, 8.4, 17.082], [6.905, 1.808, 22.846], [6.654, 3.044, 18.527], [10.41, 9.502, 22.784], [1.658, 6.732, 21.029], [9.078, 2.45, 18.096], [8.402, 4.239, 18.757], [1.656, 1.483, 21.025], [0.741, 3.357, 12.557], [8.654, 2.955, 22.422], [1.452, 9.26, 18.735], [1.836, 10.048, 14.189], [5.64, 5.085, 16.751], [3.997, 9.756, 12.488], [3.421, 5.456, 19.218], [1.654, 2.955, 22.418], [6.913, 9.502, 22.794], [6.816, 8.251, 18.716], [8.722, 5.926, 14.176], [3.409, 7.063, 22.841], [8.83, 0.019, 17.178], [2.648, 1.961, 15.351], [5.187, 4.497, 18.584], [7.058, 1.418, 17.276], [10.467, 6.446, 17.399], [10.406, 1.808, 22.842], [3.407, 5.62, 21.316], [8.658, 6.733, 21.03], [1.894, 4.207, 18.648], [3.096, 1.468, 17.17], [8.656, 1.486, 21.029], [1.29, 8.659, 15.452], [1.402, 10.387, 16.968], [3.412, 9.505, 22.792], [10.411, 7.06, 22.845], [4.52, 9.755, 14.491], [8.462, 9.228, 18.773], [5.165, 9.453, 20.836], [5.158, 1.482, 21.032], [6.254, 4.035, 13.73], [8.66, 8.206, 22.419], [6.907, 5.618, 21.319], [7.319, 2.088, 11.237], [1.604, 7.848, 17.32], [3.407, 0.369, 21.315], [6.897, 4.251, 22.795], [1.664, 9.454, 20.831], [10.457, 0.086, 19.176], [5.154, 2.957, 22.42], [7.003, 0.29, 19.165], [1.353, 5.132, 17.05], [5.312, 9.61, 18.484], [8.648, 4.205, 20.837], [6.911, 7.059, 22.846], [1.654, 4.204, 20.835], [5.007, 4.548, 12.365], [10.399, 4.251, 22.791], [3.402, 4.254, 22.792], [7.392, 2.78, 15.886], [2.516, 1.358, 12.166], [3.634, 3.218, 18.041], [6.483, 9.907, 16.564], [2.089, 7.02, 14.826], [10.321, 1.268, 17.321], [3.268, 10.28, 18.991], [5.595, 8.624, 12.241], [9.913, 7.823, 15.578], [6.896, 5.472, 19.259], [5.496, 8.593, 15.539], [1.129, 1.585, 13.763], [8.731, 5.36, 17.068], [7.192, 4.853, 15.366], [1.332, 2.271, 18.11]]}, "structure_after_r2SCAN": {"cell_angstrom": [10.5, 10.5, 28.0], "elements": "O Si O O Si O O O Si O O O Si Si O O Si O O Si Si Si O O O O O O O Si Si O O Si O Si Si O Si O O O O O O O Si O O Si O Si O Si O Si O O O Si O O O Si O O Si Si O O O O O O Hf O O Hf O Hf O Hf O O Hf O O O O O O Hf O O Hf Hf O O Hf O Hf O O O O O O Hf Hf Hf O Hf O Hf Hf O Hf O O O O Hf O O O Hf Hf O O Hf O O O Hf O O Hf O O O Hf O O O O O O O Ta O O O O Ta Pa O Pa O", "tags": "11101001111001111000000001101101110011010000100011111010011010010000101122212222121121212211212111112211211111222112112211221221122212111222122111111111111111", "positions_angstrom": [[0.327, 8.545, 12.336], [9.497, 9.468, 12.129], [5.984, 6.205, 8.898], [5.727, 4.44, 7.242], [8.081, 7.893, 14.462], [9.86, 3.636, 5.842], [4.069, 10.345, 7.58], [5.732, 5.895, 11.414], [3.075, 6.621, 13.884], [6.95, 3.955, 9.66], [6.765, 8.382, 15.312], [3.89, 1.062, 5.238], [5.192, 7.603, 6.026], [5.78, 1.638, 10.812], [0.967, 4.697, 9.978], [3.225, 5.787, 9.135], [1.592, 5.992, 9.195], [2.062, 2.992, 5.59], [9.553, 6.292, 6.0], [6.739, 4.906, 8.399], [4.602, 10.347, 6.035], [10.162, 10.208, 6.468], [0.714, 2.523, 7.778], [4.682, 3.587, 5.154], [3.867, 2.398, 7.496], [9.817, 0.468, 12.618], [3.226, 5.113, 13.363], [0.279, 1.008, 5.67], [8.97, 2.331, 9.158], [8.405, 8.591, 9.338], [3.622, 2.554, 5.877], [2.71, 7.485, 12.467], [2.485, 9.636, 10.731], [6.006, 7.427, 11.019], [6.201, 0.14, 6.203], [4.479, 6.776, 8.87], [1.187, 7.338, 11.752], [0.635, 1.231, 10.154], [4.22, 1.172, 8.522], [3.11, 1.351, 9.648], [7.399, 4.626, 5.266], [4.439, 8.884, 5.328], [8.222, 4.952, 7.713], [5.248, 6.187, 5.231], [5.671, 1.323, 9.205], [1.017, 6.368, 7.707], [5.783, 4.693, 5.649], [9.318, 7.638, 8.335], [0.432, 5.955, 12.173], [0.202, 4.498, 11.45], [5.262, 0.341, 11.579], [2.076, 0.697, 10.689], [4.463, 7.1, 14.605], [8.778, 4.847, 6.166], [7.413, 7.705, 10.276], [7.301, 9.563, 6.705], [8.658, 9.953, 5.927], [9.145, 4.118, 11.117], [8.412, 8.783, 13.154], [10.303, 7.266, 7.091], [4.783, 2.852, 11.18], [10.142, 0.188, 8.022], [4.367, 7.405, 7.396], [8.162, 3.106, 10.324], [7.586, 9.566, 8.308], [0.325, 8.695, 6.437], [10.347, 1.604, 8.789], [0.586, 2.57, 6.162], [1.332, 7.28, 10.148], [6.732, 8.081, 6.303], [9.169, 9.418, 10.524], [4.675, 7.885, 10.07], [7.592, 9.812, 20.798], [4.092, 7.089, 20.997], [0.593, 8.563, 22.383], [4.029, 1.395, 17.632], [2.334, 2.168, 22.806], [9.339, 0.727, 21.276], [4.085, 4.56, 20.8], [9.339, 5.976, 21.284], [9.626, 1.995, 15.439], [4.094, 8.562, 22.387], [9.335, 5.557, 19.127], [9.03, 8.378, 18.612], [5.84, 0.725, 21.284], [3.444, 8.991, 16.75], [5.838, 2.165, 22.812], [5.636, 3.4, 18.613], [9.342, 9.858, 22.75], [0.59, 7.089, 20.995], [8.074, 2.834, 17.945], [7.357, 4.583, 18.716], [0.589, 1.839, 20.991], [0.715, 3.372, 12.472], [7.586, 3.312, 22.388], [0.369, 9.603, 18.748], [1.148, 10.155, 14.538], [4.64, 5.422, 16.762], [4.038, 9.423, 12.022], [2.371, 5.818, 19.189], [0.586, 3.311, 22.384], [5.845, 9.859, 22.76], [5.783, 8.671, 18.35], [7.777, 6.324, 14.23], [2.342, 7.419, 22.806], [7.806, 0.408, 17.124], [2.007, 2.147, 15.425], [4.146, 4.844, 18.58], [6.092, 1.862, 17.278], [9.43, 6.77, 17.37], [9.338, 2.164, 22.808], [2.34, 5.976, 21.282], [7.591, 7.089, 20.996], [0.847, 4.565, 18.618], [2.1, 1.764, 17.316], [7.589, 1.842, 20.994], [0.963, 8.573, 15.598], [0.429, 10.734, 17.078], [2.344, 9.861, 22.758], [9.343, 7.416, 22.811], [4.006, 9.752, 14.006], [7.442, 9.634, 18.703], [4.097, 9.81, 20.802], [4.09, 1.838, 20.998], [5.952, 4.188, 13.608], [7.593, 8.563, 22.384], [5.839, 5.974, 21.285], [7.329, 2.016, 11.196], [0.762, 8.061, 17.531], [2.339, 0.725, 21.281], [5.83, 4.607, 22.761], [0.596, 9.81, 20.797], [9.359, 0.446, 19.162], [4.086, 3.313, 22.386], [5.96, 0.612, 19.134], [0.304, 5.453, 16.991], [4.25, 10.01, 18.421], [7.58, 4.562, 20.803], [5.844, 7.415, 22.812], [0.586, 4.56, 20.801], [4.726, 4.469, 12.205], [9.332, 4.607, 22.757], [2.335, 4.61, 22.758], [6.303, 3.307, 15.986], [2.3, 1.112, 12.251], [2.595, 3.551, 18.106], [5.483, 10.579, 16.294], [1.842, 7.036, 14.828], [9.365, 1.594, 17.188], [2.238, 10.635, 19.001], [5.68, 8.31, 12.303], [9.435, 7.958, 15.502], [5.856, 5.847, 19.232], [4.888, 9.044, 15.445], [0.775, 1.596, 13.744], [7.683, 5.754, 17.049], [6.166, 5.323, 15.331], [0.284, 2.652, 18.08]]}, "run_times": ["melt and quench of 2 cells with the learned potential PET-MAD, 64 runs (158 atoms): 1,996 to 6,061 s each on 4 vCPUs (AMD EPYC, Intel Xeon).", "r²SCAN relaxation, 128 runs (158 atoms): 222 to 3,724 s each on 16 vCPUs (AMD EPYC, Intel Xeon).", "HSE06 single point, 4 runs (158 atoms): 370 to 707 s each on 16 vCPUs (AMD EPYC, Intel Xeon)."]}